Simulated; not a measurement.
{"formula": "Au6Ge2Sb", "space_group": "C2/m", "property": "relaxed structure and formation energy", "method": {"name": "r²SCAN", "program": "dft", "known_error": "On alloys and other crystals with few anions or none in our tests, it missed measured formation enthalpies by 0.05 eV per atom and volumes by 1.5% on average. Its competing phases and elements may have used any of our builds. Put on one zero, their energies agreed within 0.13 meV per atom in nine of ten, but about one magnetic run in fifty ended in another state."}, "notes": ["The values with spin–orbit coupling rest on a further run, with no atom moved. All the others leave it out.", "The hull is built from a list of measured and predicted phases of these elements, in the same method. Most of those were relaxed by a learned potential and then loosely by DFT, which in a few left the potential's cell as it was.", "In our tests the cohesive energies of 22 transition metals missed by 0.4 eV per atom on average, and a compound carries its elements' errors in proportion.", "The states at the Fermi level are averaged over about 0.1 eV.", "A label such as Au1 counts that element's sites, in the structure's order.", "The formation energy is relative to fcc Au, diamond Ge and rhombohedral Sb.", "Our list of phases has no other structure of this formula, so none was compared."], "values": {"formation_energy_eV_per_atom": 0.073, "energy_above_hull_meV_per_atom": 89, "cohesive_energy_eV_per_atom": 3.35, "band_gap_eV": 0.0, "states_at_fermi_level_per_eV_per_atom": 0.35, "unenhanced_sommerfeld_coefficient_mJ_per_K2_per_mol_of_atoms": 0.83, "density_g_per_cm3": 13.4, "volume_Å3_per_atom": 19.94, "magnetic_order": "none", "formation_energy_with_spin_orbit_eV_per_atom": 0.075, "band_gap_with_spin_orbit_eV": 0.0, "states_at_fermi_level_with_spin_orbit_per_eV_per_atom": 0.36, "dimensions_of_bonding": 3, "is_polar": false, "nearest_neighbours_Å": {"Au–Ge": 2.6, "Au–Sb": 2.76}, "neighbours": {"Au1": "2 Ge at 2.63 Å, 3 Au (1 at 2.73 and 2 at 2.84 Å) and 1 Sb at 2.76 Å", "Au2": "3 Ge (1 at 2.60 and 2 at 2.81 Å) and 5 Au (2 at 2.84, 2 at 2.94 and 1 at 3.00 Å)", "Au3": "1 Ge at 2.73 Å, 2 Sb at 2.80 Å and 5 Au (2 at 2.80, 2 at 2.94 and 1 at 3.00 Å)", "Ge": "6 Au at 2.60 to 2.81 Å [octahedron, angles 64 to 101°]", "Sb": "6 Au (2 at 2.76 and 4 at 2.80 Å) [octahedron, angles 84 to 96°]"}, "shortest_distances_of_other_pairs_Å": {"Ge–Ge": 3.48, "Sb–Sb": 3.75, "Ge–Sb": 3.77}, "lowest_mixture_of_other_formulas": [{"formula": "Au", "share_of_atoms": 0.556}, {"formula": "AuGeSb", "space_group": "C2", "share_of_atoms": 0.333, "formation_energy_eV_per_atom": -0.046, "structure_is_by_analogy": true}, {"formula": "Ge", "share_of_atoms": 0.111}], "energy_above_that_mixture_meV_per_atom": 89}, "structure": {"cell": {"a": 11.836, "b": 3.752, "c": 8.207, "beta": 99.94}, "sites": [["Au", "4i", 0.0143, 0, 0.6684], ["Au", "4i", 0.303, 0, 0.3012], ["Au", "4i", 0.3216, 0, 0.9417], ["Ge", "4i", 0.3565, 0, 0.6217], ["Sb", "2a", 0, 0, 0]], "relaxed_in": "r²SCAN", "before_relaxation": {"source": "a calculated one from the Alexandria database", "space_group": "C2/m", "cell": {"a": 11.726, "b": 3.826, "c": 8.416, "beta": 100.42}, "sites": [["Au", "4i", 0.0189, 0, 0.6702], ["Au", "4i", 0.2978, 0, 0.3012], ["Au", "4i", 0.3192, 0, 0.9362], ["Ge", "4i", 0.3608, 0, 0.6181], ["Sb", "2a", 0, 0, 0]]}}, "notes_on_the_results": {"notes": ["DFT reaches this structure both by itself and after a learned potential has taken the relaxation's first steps. No distortion of lower symmetry was looked for, except any that an order of spins or orbitals brings, so the crystal may be unstable against one.", "No lower state came from starting with parallel spins."]}, "run_times": {"relaxation_and_ground_state": ["The learned potential PET-MAD, first guess at the structure, which DFT may not use (9 atoms): 13 s on 4 vCPUs (AMD EPYC).", "r²SCAN single point, 3 runs (9 atoms): from 15 s (60 k-points, spin-polarised) to 15 s (200 k-points, light settings) on 4 vCPUs (AMD EPYC), summing to 45 s.", "r²SCAN single point, 3 runs (9 atoms): from 8 s (200 k-points, spin-polarised, light settings) to 14 s (540 k-points) on 16 vCPUs (AMD EPYC), summing to 31 s.", "r²SCAN relaxation, 3 runs (9 atoms): from 9 s (96 k-points, 5 steps) to 23 s (540 k-points, 5 steps) on 16 vCPUs (AMD EPYC), summing to 52 s.", "r²SCAN single point with band energies (9 atoms, 240 k-points, bands at 353 k-points): 15 s on 16 vCPUs (AMD EPYC).", "r²SCAN single point with density of states (9 atoms, 128 k-points, 1,024-point k-mesh for the density of states): 10 s on 16 vCPUs (AMD EPYC).", "r²SCAN+SOC single point with density of states (9 atoms, 128 k-points, 1,024-point k-mesh for the density of states): 50 s on 16 vCPUs (AMD EPYC).", "Together these used 46 vCPU-minutes."]}}